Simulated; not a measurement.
{"formula": "Bi2MgO4", "space_group": "C2/m", "property": "point defect", "of": {"defect": "interstitial Bi"}, "method": {"name": "DD-RSH-CAM supercell at one k-point, with the atoms held where r²SCAN left them after a search in PBEsol, and corrected for its size", "program": "VASP 6.6.1, with our DFT code for the band gap and the permittivities, and pydefect 0.10.1 for the correction"}, "notes": ["Charges from +3 to −3 were calculated, in a supercell of 56 atoms whose images lie 9.5 Å apart. There, at one mean-value k-point, away from Γ, VASP relaxed 20 defect structures with PBEsol, and then, with r²SCAN, the best at each charge that the defect held. A relaxation stops, often at its first step in the second functional, once it is predicted to gain under 4 meV more in the first or 8 meV in the second, and that gain is counted. One that runs out of steps may have up to 50 meV left. The size correction (after Kumagai and Oba) uses a static permittivity of 8 to 42 by axis.", "VASP then ran DD-RSH-CAM on seven of the defect's structures and on the perfect cell, with the atoms held. Those are the states that were stable in r²SCAN or might become so, and the hybrid hasn't tested any other charge. The valence-band top is the perfect cell's highest level, moved by r²SCAN's step from its k-point to the true top, and the gap of 4.1 eV is DD-RSH-CAM's by our DFT code. These values leave out spin–orbit coupling, which narrows the ground state's gap by 0.08 eV. DD-RSH-CAM's share of exact exchange falls from 100% at short range to 21% at long range, which is the inverse of the crystal's electronic permittivity, and is half way between at 0.4 Å.", "Only its likeliest places were calculated, so a lower one may have been missed. Only the nearest neighbours are listed, so longer bonds may be left out.", "In our tests on nine oxides of Zn, Cd or main-group metals, DD-RSH-CAM's gap was always wider than the measured one, by 0.7 eV on average. So this gap may be too wide, and levels may lie nearer one edge or both than is given."], "caution": "Some of these results are doubtful; see the notes after them.", "structure": {"cell": {"a": 10.306, "b": 3.365, "c": 6.701, "beta": 115.17}, "sites": [["Bi", "4i", 0.2051, 0, 0.2265], ["Mg", "2c", 0, 0, 0.5], ["O", "4i", 0.1679, 0, 0.8056], ["O", "4i", 0.3779, 0, 0.5502]], "relaxed_in": "r²SCAN", "starting_structure": "a calculated one from the Materials Project"}, "values": {"host_band_gap_eV": 4.06, "stable_charges": null, "transition_levels": [{"charges": "+3/-1", "above_valence_band_eV": 3.1, "below_conduction_band_eV": 0.97}]}, "ground_state": {"method": "r²SCAN", "program": "our DFT code", "energy_above_hull_meV_per_atom": 49, "magnetic_order": "none"}, "notes_on_the_results": {"notes": ["The study in r²SCAN has these doubts. A separate search, for the crystal's doping limits, found this defect lower, with a formation energy at the valence-band top of −3.31 eV at a charge of +5. So which charges are stable isn't settled, nor is any level or energy that this undercuts. The hybrid ran only on its structures, so a level beside a charge of +5 isn't settled here either.", "As the Fermi level rises through the gap, the defect's charge seems to go from +3 to −1. (+3/−1) lies 3.10 eV above the valence-band top and 0.97 eV below the conduction-band bottom. It takes more than one electron at once (negative U), and there the charge +2 lies 0.62 eV higher, +1 lies 0.47 eV higher and 0 lies 0.25 eV higher.", "Counting from the valence-band top, the study from r²SCAN's energies, in HSE06's gap of 3.2 eV, has (+3/−1) at 2.51 eV. That puts (+3/−1) 0.72 eV below HSE06's conduction-band bottom.", "At a charge of +3, it has 3 O at 2.10 to 2.17 Å. At a charge of −1, it has 4 O at 2.20 to 2.32 Å, and one Bi atom has moved 1.4 Å away from it.", "At a charge of +3, DD-RSH-CAM leaves a force of 1.0 eV/Å, net of any in the perfect cell, on an atom, so that state might gain up to some tenths of an eV by relaxing.", "At a charge of −1 at least one starting structure didn't settle, or rearranged the whole cell, and is left out. The search stops at a charge of +3, though the defect has more electrons to lose. So a level may be missing where the Fermi level is low.", "The remaining notes are on the crystal's structure and ground state.", "The crystal's relaxation began in space group C2/m with 14 atoms in the primitive cell, and ended within 0.03 Å of a smaller cell in that group.", "Another structure of this formula, one built by analogy with a form of MgSb₂O₄, in space group P4_2/mbc, lies 39 meV per atom below the crystal.", "Without spin–orbit coupling, a wide gap in r²SCAN of an oxide of Bi is typically within about 10% of the measured edge of absorption."], "on_the_method": {"known_error": "This sort of defect wasn't checked systematically, but donors' levels deeper than 0.1 eV were 0.4 eV from measured ones on average, and anion vacancies' 0.2 eV."}}, "run_times": {"this_property": ["Our DFT code, r²SCAN DFPT permittivity and Born charges with their ground state (7 atoms, 108 k-points, further k-points of its own for the field's response): 9 s on 16 vCPUs (AMD EPYC).", "Our DFT code, RPA@r²SCAN dielectric matrix at one q-point with its ground state (7 atoms, 9 k-points, 944 empty bands, 150 eV screening cutoff): 10 s on 16 vCPUs (AMD EPYC).", "Our DFT code, DD-RSH-CAM single point (7 atoms, 108 k-points): 39 s on 16 vCPUs (AMD EPYC).", "Our DFT code, DD-RSH-CAM's screened stand-in single point with band energies (7 atoms, 108 k-points, bands at 3 k-points): 37 s on 16 vCPUs (Intel Xeon).", "Our DFT code, r²SCAN single point, 2 runs (7 atoms): 7 s (108 k-points) and 19 s (450 k-points) on 4 vCPUs.", "Our DFT code, HSE06 single point with band energies (7 atoms, 108 k-points, bands at 3 k-points): 45 s on 16 vCPUs (Intel Xeon).", "Our DFT code, r²SCAN single point with band energies (7 atoms, 225 k-points, bands at 4 k-points): 9 s on 4 vCPUs (Intel Xeon Platinum 8488C).", "Our DFT code, r²SCAN DFPT Γ-point phonons, permittivity and Born charges with their ground state (7 atoms, 108 k-points, further k-points of its own for the field's response): 13 s on 16 vCPUs (AMD EPYC).", "pydefect, finite-size charge corrections, 33 runs: 2 to 4 s each on 4 vCPUs, summing to 76 s.", "Its runs, timed or not, include those on the perfect crystal, and the semilocal search for the defect's structures."]}}